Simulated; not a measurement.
{"formula": "Rb3SmY2Se6", "space_group": "C2/m", "property": "band gap", "method": {"name": "HSE06, without phonons or spin–orbit coupling", "program": "our DFT code", "known_error": "In our tests on six semiconductors with 4f electrons in the core, HSE06's gap was narrower than the measured one, mostly an edge of absorption, by 0.35 eV on average and by up to 0.6."}, "notes": ["HSE06's band edges were sought on its k-mesh, at points where the ground state's bands lie at or near their edges, and where its own levels pointed to a narrower gap. So a place that symmetry doesn't fix is usually taken from those bands, and is only rough.", "Real 4f levels can lie within the gap, and absorb light below it.", "Coordinates of k are in the reciprocal axes of the conventional cell.", "The remaining notes are on the crystal's structure and ground state.", "Sm is calculated as trivalent, with its 4f electrons held in the core, so their moment and levels are left out. Its PAW file is pslibrary's, regenerated with an added f projector that was set by agreement with VASP.", "Sm's empty 4f level may really lie below the conduction band, and narrow the gap."], "values": {"band_gap_eV": 2.73, "gap_type": "indirect", "valence_top_at": "Γ", "conduction_bottom_at": "zone-boundary point k = (0, 1, 0)", "least_direct_gap_eV": 3.21, "least_direct_gap_at": "near k = (0, 0.89, 0)"}, "structure": {"cell": {"a": 7.32, "b": 12.678, "c": 8.268, "beta": 107.17}, "sites": [["Rb", "2a", 0, 0, 0], ["Rb", "4g", 0, 0.3345, 0], ["Sm", "2d", 0, 0.5, 0.5], ["Y", "4h", 0, 0.1668, 0.5], ["Se", "4i", 0.2284, 0, 0.6986], ["Se", "8j", 0.2353, 0.3311, 0.6991]], "relaxed_in": "r²SCAN+rVV10", "starting_structure": "a calculated one from the Alexandria database"}, "ground_state": {"method": "r²SCAN+rVV10", "program": "our DFT code", "energy_above_hull_meV_per_atom": 1, "band_gap_eV": 2.24, "magnetic_order_without_4f_moments": "none"}, "run_times": {"this_property": ["Our DFT code, HSE06 single point with band energies (12 atoms, 30 k-points, bands at 5 k-points): 4.2 min on 16 vCPUs (Intel Xeon)."]}}